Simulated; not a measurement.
{"formula": "Li2NpO4", "space_group": "Pnma", "property": "relaxed structure and formation energy", "method": {"name": "r²SCAN", "program": "dft", "known_error": "On compounds of Pa to Cm in our tests, with or without rVV10, it missed over 50 measured formation enthalpies by 0.07 to 0.08 eV per atom and 147 volumes by 2.2% on average."}, "notes": ["A learned potential took the relaxation's first steps, and DFT finished it. No distortion of lower symmetry was looked for, except any that an order of spins or orbitals brings, so the crystal may be unstable against one.", "The values with spin–orbit coupling rest on a further run, with no atom moved and the spins started along c. All the others leave it out. With Pa to Cm we haven't tested the coupling's effect on the formation energy against measurement, and it can differ much between functionals and between programs.", "The hull is built from a list of measured and predicted phases of these elements, in the same method. Most of those were relaxed by a learned potential and then loosely by DFT, which in a few left the potential's cell as it was.", "In our tests the cohesive energies of Th to Cm missed by up to 1 eV per atom.", "A label such as Li1 counts that element's sites, in the structure's order.", "The formation energy is relative to bcc Li, α-Np and O₂ molecules.", "Our list of phases has no other structure of this formula, so none was compared.", "A partly filled 5f shell has several states in r²SCAN, and a calculation can end in one that is up to 0.1 eV per atom above the lowest, with another gap and another ranking of the magnetic orders.", "The moments on neptunium are the spins alone, without the orbital moment, which opposes the spin and is usually as large or larger. The real moments on neptunium, and their order, may be quite different, or they may vanish.", "Neptunium has no stable isotope, so this crystal is radioactive.", "With spin–orbit coupling a gap in r²SCAN is usually too narrow, so it needn't be nearer the real one than the gap without.", "r²SCAN can choose the wrong magnetic order, or give one to a crystal that really has none."], "values": {"formation_energy_eV_per_atom": -2.779, "energy_above_hull_meV_per_atom": 0, "cohesive_energy_eV_per_atom": 5.48, "band_gap_eV": 1.61, "gap_is_direct": false, "least_direct_gap_eV": 1.64, "density_g_per_cm3": 6.54, "volume_Å3_per_atom": 11.42, "magnetic_order": "antiferromagnetic", "kind_of_order_is_decided_in_this_method": true, "net_moment_μB_per_formula_unit": 0.0, "formation_energy_with_spin_orbit_eV_per_atom": -2.815, "band_gap_with_spin_orbit_eV": 1.36, "dimensions_of_bonding": 3, "is_polar": false, "nearest_neighbours_Å": {"Li–O": 1.89, "Np–O": 1.89}, "neighbours": {"Li1": "6 O (2 at 2.05, 2 at 2.18 and 2 at 2.28 Å) [LiO₆ octahedron, uneven bonds, angles 80 to 100°]", "Li2": "4 O (1 at 1.89, 1 at 1.93 and 2 at 1.97 Å) [LiO₄, with angles of 93, 100, 115 and 126°]", "Np": "6 O (1 at 1.89, 1 at 1.91 and 4 at 2.17 Å, the nearest two 177° apart) [NpO₆ octahedron, uneven bonds, angles 82 to 94°]", "O1": "3 Li (1 at 1.89 and 2 at 2.05 Å) and 1 Np at 1.91 Å", "O2": "1 Np at 1.89 Å and 3 Li (1 at 1.93 and 2 at 2.28 Å)", "O3": "2 Li at 1.97 and 2.18 Å and 2 Np at 2.17 Å"}, "shortest_distances_of_other_pairs_Å": {"Li–Li": 2.89, "Li–Np": 2.99, "Np–Np": 3.95}, "lowest_mixture_of_other_formulas": [{"formula": "Li4NpO5", "space_group": "I4/m", "share_of_atoms": 0.714, "formation_energy_eV_per_atom": -2.626, "structure_is_from": "the Materials Project"}, {"formula": "NpO3", "space_group": "I4/mcm", "share_of_atoms": 0.286, "formation_energy_eV_per_atom": -2.971, "structure_is_by_analogy": true}], "energy_above_that_mixture_meV_per_atom": -54}, "measured": ["Measured on Li2NpO4 (phase not stated): formation enthalpy -1828.2 kJ/mol (298.15 K).", "Measured on Li2NpO4 (phase not stated): formation enthalpy -1828.2 kJ/mol, or -2.7069 eV/atom (298.15 K)."], "structure": {"cell": {"a": 10.429, "b": 6.014, "c": 5.096}, "sites": [["Li", "4a", 0, 0, 0], ["Li", "4c", 0.0755, 0.25, 0.4593], ["Np", "4c", 0.2609, 0.25, 0.0128], ["O", "4c", 0.1028, 0.25, 0.8251], ["O", "4c", 0.412, 0.25, 0.2167], ["O", "8d", 0.1638, 0.0127, 0.2653]], "relaxed_in": "r²SCAN", "before_relaxation": {"source": "a guess, made by putting other elements into another crystal's structure, and relaxing or resizing it with learned potentials", "space_group": "Pnma", "cell": {"a": 10.456, "b": 6.005, "c": 5.09}, "sites": [["Li", "4a", 0, 0, 0], ["Li", "4c", 0.0761, 0.25, 0.458], ["Np", "4c", 0.2609, 0.25, 0.0107], ["O", "4c", 0.1021, 0.25, 0.8234], ["O", "4c", 0.413, 0.25, 0.2132], ["O", "8d", 0.1659, 0.0124, 0.2624]]}}, "notes_on_the_results": {"notes": ["Through its 6 O, Li1 shares edges with 4 Li and 2 Np, and corners with 2 Li (Li–O–Li 111°) and 4 Np. Through its 4 O, Li2 shares edges with 2 Li and 1 Np, and corners with 2 Li (Li–O–Li 111°) and 4 Np. Through its 6 O, Np shares edges with 3 Li, and corners with 8 Li and 4 Np (Np–O–Np 131°).", "The relaxed crystal is itself among the listed phases, one built by analogy with a form of Li₂UO₄.", "The band gap is indirect, from the zone-boundary point k = (0, 0.5, 0) to the zone-boundary point k = (0, 0.5, 0.5). The least direct gap lies at the zone-boundary point k = (0, 0.5, 0.5). r²SCAN puts the filled 5f levels of neptunium too high and the empty ones too low, so the real gap may be much wider than r²SCAN's, as it was by 1.5 to 2 eV in our tests of three dioxides. Here k is in the reciprocal axes of the conventional cell."]}, "run_times": {"relaxation_and_ground_state": ["The learned potential PET-OMat, first guess at the structure, which DFT may not use (28 atoms): 9 s on 4 vCPUs (AMD EPYC).", "r²SCAN single point, 6 runs (28 atoms): from 24 s (36 k-points, light settings) to 67 s (36 k-points, spin-polarised, light settings) on 4 vCPUs (Intel Xeon), summing to 5.2 min.", "r²SCAN single point, 28 runs (spin-polarised): from 11 s (28 atoms, 36 k-points, light settings) to 1.9 min (56 atoms, 16 k-points, light settings) on 16 vCPUs, summing to 20 min.", "r²SCAN relaxation (28 atoms, 36 k-points, spin-polarised, 8 steps): 53 s on 16 vCPUs (AMD EPYC).", "r²SCAN single point with band energies, 4 runs (28 atoms, spin-polarised): from 28 s (24 k-points, bands at 14 k-points) to 79 s (120 k-points, bands at 72 k-points) on 16 vCPUs (AMD EPYC), summing to 3.5 min.", "r²SCAN+SOC single point with band energies, 2 runs (28 atoms, 24 k-points): 2.3 min (bands at 14 k-points) and 42 min (with a search for the band edges over many further k-points) on 16 vCPUs.", "Together these used 19 vCPU-hours."]}}